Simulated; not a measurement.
{"formula": "Er2O2Se", "space_group": "P-3m1", "property": "elastic stiffness", "method": {"name": "r²SCAN, from the stresses under strains of about 1% with the atoms relaxed, at 0 K", "program": "our DFT code", "known_error": "In our tests of r²SCAN on semiconductors and insulators without moments, the bulk modulus was typically 6% from the measured one (167 crystals), and the shear modulus 4%, mostly too high (57)."}, "notes": ["The constants are the independent ones, in Voigt's notation, with x along a and y in the plane of a and b.", "The first three moduli are a polycrystal's, as Hill's means of Reuss's and Voigt's bounds, and they give the sound speeds and the Debye temperature. The hydrostatic bulk modulus is a single crystal's, in the limit of zero pressure. The minimum conductivity is Cahill's estimate of what vibrations alone would carry in the same solid fully disordered, at high temperature, and isn't the crystal's.", "An elastically stable crystal can still have unstable vibrations.", "With 4f held in the core, any softening from those electrons' order or their response to a strain is left out. In our tests on 19 such crystals of trivalent lanthanides, eight of them elements, the bulk modulus was typically 4% from the measured one.", "The remaining notes are on the crystal's structure and ground state.", "Er is calculated as trivalent, with its 4f electrons held in the core, so their moment and levels are left out. Its PAW file is pslibrary's, regenerated with an added f projector that was set by agreement with VASP.", "The gap in r²SCAN is usually too narrow, but the 4f levels that are left out, above all Pr's and Tb's, can really lie inside a wide gap, and make the real one narrower still."], "structure": {"cell": {"a": 3.779, "c": 6.724}, "sites": [["Er", "2d", "1/3", "2/3", 0.2918], ["O", "2d", "1/3", "2/3", 0.6253], ["Se", "1a", 0, 0, 0]], "relaxed_in": "r²SCAN", "starting_structure": "a measured one from the Crystallography Open Database"}, "values": {"bulk_modulus_GPa": 127, "shear_modulus_GPa": 72.9, "young_modulus_GPa": 184, "poisson_ratio": 0.26, "elastically_stable": true, "elastic_constants_GPa": {"C11": 215, "C12": 89.6, "C13": 78.0, "C33": 224, "C44": 84.6, "C14": 2.5}, "density_g_per_cm3": 8.9, "hydrostatic_bulk_modulus_GPa": 127, "bulk_modulus_bounds_GPa": [127, 127], "shear_modulus_bounds_GPa": [72.2, 73.6], "universal_anisotropy_index": 0.09, "bulk_over_shear_modulus": 1.74, "young_moduli_along_x_y_z_GPa": [167, 167, 184], "linear_compressibilities_along_x_y_z_per_TPa": [2.61, 2.61, 2.65], "longitudinal_sound_speed_km_per_s": 5.02, "transverse_sound_speed_km_per_s": 2.86, "mean_sound_speed_km_per_s": 3.18, "debye_temperature_K": 371, "minimum_lattice_thermal_conductivity_W_per_m_K": 0.92}, "ground_state": {"method": "r²SCAN", "program": "our DFT code", "energy_above_hull_meV_per_atom": 0, "magnetic_order_without_4f_moments": "none"}, "notes_on_the_results": {"notes": ["The remaining notes are on the crystal's structure and ground state.", "An estimate puts this formula's other structure higher. It rests on a stored DFT result in VASP's r²SCAN, shifted by a fit to the scale of our DFT code's r²SCAN. Only the shift depends on a structure that a learned potential relaxed."]}, "run_times": {"this_property": ["Our DFT code, r²SCAN relaxation in a fixed cell for the elastic constants, 4 runs (5 atoms, 243 k-points, 4 steps): 17 to 19 s each on 4 vCPUs (AMD EPYC), summing to 72 s."]}}